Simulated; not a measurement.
{"formula": "BaMn2O4", "space_group": "P2_1/m", "property": "effective masses", "method": {"name": "r²SCAN+U without spin–orbit coupling or phonons, as the bare bands' conductivity masses, averaged over each edge's carriers at 300 K", "program": "The DFT code and BoltzTraP2 26.3.1", "known_error": "We have no test on magnets, whose masses depend strongly on the functional and the U."}, "notes": ["A carrier's mass is the harmonic mean over directions.", "The distance to the next band is the least at one k-point, among the states within 0.1 eV of the edge.", "The masses are averaged over magnetic domains.", "The moments are held in their order, which a real crystal may have lost at 300 K. Another order, even of nearly the same energy, can halve or double a heavy mass.", "Values are capped at 50 mₑ. A heavier mass is only rough, and the interpolation's noise can make it far too light.", "These masses can depend strongly on the U, and with the same U two codes differed by a quarter in one of our tests. Real carriers in such a crystal may hop as small polarons, which are left out.", "The remaining notes are on the crystal's structure and ground state.", "In our tests on oxides, the gap in r²SCAN with a U missed measured ones by 0.5 eV on average, and was about as often too wide as too narrow.", "r²SCAN+U can choose the wrong magnetic order, or give one to a crystal that really has none."], "caution": "Some of these results are doubtful; see the notes after them.", "structure": {"cell": {"a": 5.696, "b": 4.641, "c": 7.52, "beta": 100.88}, "sites": [["Ba", "2e", 0.2264, 0.25, 0.4091], ["Mn", "2e", 0.3484, 0.25, 0.8843], ["Mn", "2e", 0.8456, 0.25, 0.8951], ["O", "2e", 0.0442, 0.25, 0.7098], ["O", "2e", 0.1433, 0.25, 0.0625], ["O", "2e", 0.5601, 0.25, 0.7085], ["O", "2e", 0.6379, 0.25, 0.0652]], "relaxed_in": "r²SCAN+U (U = 1.7 eV on Mn)", "starting_structure": "a calculated one from the Open Quantum Materials Database"}, "values": {"electron_mass_mₑ": 2.4, "electron_masses_by_direction_mₑ": {"along a": 0.8, "along b": "over 50", "normal to the ab plane": "over 50"}, "electron_density_of_states_mass_mₑ": 7.4, "effective_density_of_conduction_states_at_300_K_per_cm3": 5.1e+20, "distance_to_the_next_conduction_band_of_its_spin_eV": 0.01, "hole_mass_mₑ": 1.1, "hole_masses_by_direction_mₑ": {"along b": 0.45, "along a": 2.1, "normal to the ab plane": "over 50"}, "hole_density_of_states_mass_mₑ": 2.7, "effective_density_of_valence_states_at_300_K_per_cm3": 1.1e+20, "distance_to_the_next_valence_band_of_its_spin_eV": 0.28}, "ground_state": {"method": "r²SCAN+U", "program": "dft", "energy_above_hull_meV_per_atom": 11, "magnetic_order": "antiferromagnetic"}, "notes_on_the_results": {"notes": ["Electrons: 0.80 mₑ along a, 96 along b and 180 normal to the ab plane, with a harmonic mean of 2.38. Their density-of-states mass, with all bands and valleys, is 7.44 mₑ. At the edge's own wavevector, the next band of its spin lies 0.04 eV higher. Among the states within 0.1 eV of the edge, that vertical distance falls to about 0.01 eV.", "Holes: 0.45 mₑ along b, 2.11 along a and 160 normal to the ab plane, with a harmonic mean of 1.12. Their density-of-states mass, with all bands and valleys, is 2.69 mₑ. At the edge's own wavevector, the next band of its spin lies 0.41 eV lower. Among the states within 0.1 eV of the edge, that vertical distance falls to about 0.28 eV.", "The gap of these bands, 1.66 eV, is well under HSE06's, 3.04, but HSE06 can overstate the gaps of such compounds, so either may be the nearer.", "The magnetic cell is twice as large as the crystal's primitive cell. That folds the bands, so the next band can be the same one, brought from another wavevector.", "The remaining notes are on the crystal's structure and ground state.", "Only estimates put some other structures of this formula higher, so one may still be lower. They rest partly on a stored DFT result in the DFT code's r²SCAN+U+rVV10, shifted by a fit to the scale of the DFT code's r²SCAN+U, and partly on structures that a learned potential relaxed, and DFT didn't."]}, "run_times": {"this_property": ["r²SCAN+U single point with band energies, 5 runs (28 atoms, 112 k-points, spin-polarised): from 48 s (bands at 74 k-points) to 2.0 min (bands at 291 k-points) on 16 vCPUs (AMD EPYC), summing to 8.2 min.", "BoltzTraP2, band interpolation and Boltzmann transport (28 atoms, 14 bands, 598 irreducible k-points): 10 s on 4 vCPUs (AMD EPYC).", "Together these used 2.2 vCPU-hours."]}}